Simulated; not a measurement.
{"formula": "WFe2P12", "space_group": "Pbcn", "property": "dilute substitutional solute", "of": {"solute": "Ga"}, "method": {"name": "r²SCAN supercell, relaxed in a fixed cell and corrected for its strain", "program": "dft", "known_error": "In pure non-magnetic metals, plain r²SCAN missed 22 measured heats of solution by 0.13 eV on average and up to 0.5, 32 changes of volume by 0.6 Å³ and up to 3.8, with transition metals' the worst, and 18 bindings with a vacancy by 0.07 eV and up to 0.2, and all three heats at saturation were 0.3 to 0.7 eV too high; no compound was checked."}, "notes": ["One atom of Ga took the place of one of Fe or P or W in a supercell of 120 atoms that repeats every 11.4 Å, and the atoms were relaxed in the fixed cell. Each of eight unlike sites was calculated.", "An element's sites are numbered in the order in which the structure lists them.", "The values leave out spin–orbit coupling."], "caution": "Some of these results are doubtful; see the notes after them.", "values": {"replaces": "Fe", "heat_of_solution_from_its_element_eV": 0.19, "chemical_potential_of_the_replaced_atom_for_that_heat_from_its_element_eV": -1.81, "heat_of_solution_at_saturation_eV": 1.24, "change_of_volume_Å3_per_solute_atom": 12.8}, "structure": {"cell": {"a": 13.729, "b": 5.677, "c": 11.093}, "sites": [["W", "4c", 0, 0.0999, 0.25], ["Fe", "8d", 0.1505, 0.396, 0.5416], ["P", "8d", 0.0081, 0.246, 0.6016], ["P", "8d", 0.0872, 0.4375, 0.3556], ["P", "8d", 0.0916, 0.2353, 0.0611], ["P", "8d", 0.1685, 0.017, 0.8046], ["P", "8d", 0.1894, 0.3812, 0.7293], ["P", "8d", 0.2024, 0.0312, 0.5003]], "relaxed_in": "r²SCAN", "starting_structure": "a calculated one from the Materials Project"}, "ground_state": {"method": "r²SCAN", "program": "dft", "energy_above_hull_meV_per_atom": 0, "magnetic_order": "none"}, "notes_on_the_results": {"notes": ["Its heat of solution on Fe is 0.19 eV, counted from α-Ga (space group Cmce). That is for the growth of the host that favours the solute most, with a chemical potential, counted from the element at 0 K, of −1.81 eV for Fe, in equilibrium with elemental P and solid WP₄ (structure by analogy). The heat would be 0.91 eV on P4, 1.06 eV on P5, 1.41 eV on P1, 1.53 eV on P2, 1.69 eV on P3, 1.71 eV on W and 2.11 eV on P6, in the growth that favours each. So those differences needn't be site preferences. The Ga prefers the site of Fe to that of P4 by 0.87 eV where the host is grown poorest in Fe, the site of Fe to that of P4 by 0.09 eV where it is poorest in P, and the site of Fe to that of P4 by 0.83 eV where it is poorest in W. At saturation the heat on Fe is 1.24 eV, with chemical potentials, counted from the elements at 0 K, of −1.05 eV for Ga and −1.81 eV for Fe, in equilibrium with elemental P, solid WP₄ (structure by analogy) and solid GaP from the Materials Project. That heat depends on how stable solid WP₄ really is, for which only a predicted structure was used. The higher the heat at saturation, the less dissolves.", "With the Ga on Fe, relaxing moves the nearest atoms: 6 P by 0.20 Å outwards on average. The Ga ends 0.12 Å off the site, and as nearest neighbours has 6 P at 2.37 to 2.46 Å. By the cell's stress and the host's bulk modulus, each atom of Ga would swell the crystal by 12.8 Å³, or 89% of a mean atom's volume. For the fixed cell's strain, 0.03 eV has been taken off its energy there. For a large misfit, larger cells changed the heats by up to 0.2 eV in our three tests, and may change them by more. This state has no moments, and no run started with one on the solute.", "On P4 the Ga would change the volume by +5.9 Å³, and has 3 P at 2.31 Å and 1 W at 2.58 Å. On P5 it would change the volume by +5.7 Å³, and has 1 Fe at 2.28 Å and 3 P at 2.32 Å. On P1 it would change the volume by +4.6 Å³, and has 1 Fe at 2.33 Å, 2 P at 2.45 Å and 1 W at 2.64 Å. On P2 it would change the volume by +5.1 Å³, and has 3 P at 2.34 to 2.76 Å, 1 Fe at 2.37 Å and 1 W at 2.63 Å. On W it would change the volume by +10.9 Å³, and has 8 P at 2.56 to 2.78 Å.", "No site between the atoms was calculated. Each cell was relaxed again after the Ga had been pushed 0.3 Å off its place, so that no symmetry could hold it. That gained no more than 0.02 eV. A lower form may still have been missed. Zero-point motion and the entropy of vibrations are left out.", "Only the neutral solute was calculated. The host's bands only touch or overlap slightly, so the real crystal may have a gap, and a charged solute may then cost less.", "The remaining notes are on the crystal's structure and ground state.", "The ground state's bands, in r²SCAN, touch or overlap only slightly, and that functional can close a real gap."]}, "run_times": {"this_property": ["Choice of a supercell, 2 runs: 1 to 2 s each on 16 vCPUs (Intel Xeon).", "r²SCAN single point, 17 runs: from 29 s (60 atoms, 180 k-points) to 12 min (120 atoms, 90 k-points) on 16 vCPUs, summing to 85 min.", "r²SCAN single point, 2 runs (120 atoms, 90 k-points, spin-polarised): 17 to 21 min each on 32 vCPUs (Intel Xeon).", "r²SCAN relaxation in a fixed cell, 26 runs (120 atoms, 12 k-points): from 54 s (5 steps) to 7.4 min (spin-polarised, 5 steps) on 16 vCPUs, summing to 66 min.", "Together these used 60 vCPU-hours.", "Its runs, timed or not, include those on the perfect crystal, but not any shared ones behind its elements' energies and its competing phases."]}}